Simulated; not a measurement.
{"formula": "Na3Ce3InS8", "space_group": "R-3m", "property": "orbital make-up of the electronic states", "method": {"name": "r²SCAN+rVV10, with Löwdin's projections of the states", "program": "our DFT code", "known_error": "In our tests on 61 crystals, our DFT code and VASP agreed within 0.05 eV on a centre and 1 point on a share nine times in ten, but another choice of orbitals often changes a share by 10 to 60% of itself, and typically moves a centre by 0.1 eV, or by 0.3 for an early metal's d and 0.7 for a metal's p."}, "notes": ["Our DFT code projects the states on free atoms' orbitals, made orthogonal by Löwdin's method, and our own script averages over energy, so counts and shares are approximate.", "A shell's centre is the mean energy of the middle 80% of its filled states, over all its element's atoms, and its marks are the means around their 10% and 90% points. Its count includes its share of the bonds, so a formally empty shell has one too.", "Energies are from the Fermi level, and states are counted down to −12 eV, or −17 for Ce 5d, In 5s, In 5p and S 3p. A shell may have gaps between its marks, so its centre is a mean and needn't be a level. Weight in a distant band can pull a mark far out, and the centre too.", "Densities of states are of both spins, and are converged to about 5%, except beside narrow peaks and in dips. Those at the Fermi level are averaged over about 0.1 eV, so beside a steep edge they take in its tail.", "Most metals' empty p shells aren't projected on, so their neighbours' counts and shares take in part of that weight.", "The d shell of Ce is wide enough to take in part of the neighbours' states, so its weight in the filled states and at the Fermi level can be too high.", "These states are calculated without spin–orbit coupling, which would split Ce 4f and In 5p.", "The remaining notes are on the crystal's structure and ground state.", "r²SCAN leaves the 4f electron of trivalent Ce at the Fermi level, which can make an insulator a metal. A partly filled 4f shell has several states in r²SCAN, and a calculation can end in one that is up to 0.1 eV per atom above the lowest.", "r²SCAN+rVV10 can give a metal moments that are too large, or that the real one lacks, and can choose the wrong order."], "caution": "The crystal's structure or ground state is in some doubt; see the notes after the results.", "structure": {"cell": {"a": 8.074, "c": 19.691}, "sites": [["Na", "9d", 0.5, 0, 0.5], ["Ce", "9e", 0.5, 0, 0], ["In", "3a", 0, 0, 0], ["S", "6c", 0, 0, 0.2545], ["S", "18h", 0.1595, 0.8405, 0.0755]], "relaxed_in": "r²SCAN+rVV10", "starting_structure": "a calculated one from the Alexandria database"}, "values": {"filled_shells": {"Ce 5d": {"electrons_per_atom": 1.9, "centre_eV": null, "lower_mark_eV": null, "upper_mark_eV": -2.1}, "Ce 4f": {"electrons_per_atom": 1.1, "centre_eV": -0.67, "lower_mark_eV": -2.4, "upper_mark_eV": 0.0}, "In 5s": {"electrons_per_atom": 0.9, "centre_eV": -6.35, "lower_mark_eV": -12.6, "upper_mark_eV": -5.4}, "In 5p": {"electrons_per_atom": 1.5, "centre_eV": null, "lower_mark_eV": null, "upper_mark_eV": -2.7}, "S 3p": {"electrons_per_atom": 4.7, "centre_eV": -2.53, "lower_mark_eV": -3.8, "upper_mark_eV": -1.5}}, "states_at_the_fermi_level_per_eV_per_atom": 0.99, "mean_states_per_eV_per_atom_in_ranges_from_the_fermi_level": {"−1.5 to 0 eV": 0.24, "−0.3 to 0 eV": 0.44, "0 to 0.3 eV": 0.22, "0 to 1.5 eV": 1.15}, "shares_at_the_fermi_level_percent": {"Ce 4f": 99}, "states_at_the_fermi_level_per_eV_per_atom_of_its_element": {"Ce 5d": 0.012, "Ce 4f": 4.91, "In 5s": 0.001, "In 5p": 0.001, "S 3p": 0.006}}, "ground_state": {"method": "r²SCAN+rVV10", "program": "our DFT code", "energy_above_hull_meV_per_atom": 54, "magnetic_order": "antiferromagnetic", "kind_of_order_is_decided_in_this_method": false}, "notes_on_the_results": {"notes": ["Part of Ce 5d lies far down, among the s bands, which pull its lower mark down to −12.3 eV, and can pull its centre too, which comes out at −4.13 eV, so neither is given as a value.", "Part of In 5p lies far down, among the s bands, which pull its lower mark down to −12.3 eV, and can pull its centre too, which comes out at −6.09 eV, so neither is given as a value.", "Within 1.5 eV of the Fermi level the density of states, per eV and atom and averaged over about 0.1 eV, is highest (4.52) at +1.45 eV. Unaveraged, it is under 0.002, as in a gap or a very light band, from about −1.13 to −0.07 eV.", "The remaining notes are on the crystal's structure and ground state.", "The magnetic order is undecided, since the lowest states are too close to rank with confidence.", "The magnetic order is in doubt, since the runs that ranked the orders may have filled the orbitals differently.", "The ground state's Fermi level lies less than 0.1 eV above a gap of about 1.1 eV, with 4 electrons between them for every 30 atoms, and less than 0.1 eV below a gap of about 0.7 eV, with 2 holes between them for every 30 atoms."]}, "run_times": {"this_property": ["Our DFT code, r²SCAN+rVV10 single point with density of states (30 atoms, 75 k-points, 384-point k-mesh for the density of states, spin-polarised): 16 min on 16 vCPUs (AMD EPYC)."]}}